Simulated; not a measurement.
{"step": "SiFI* → SiF* + I*", "face": "C54-TiSi₂(111)", "about": "Part of a network of reactions for the thermal atomic layer deposition of TiSi2 on itself. The slab was cut from the crystal at rev-vdW-DF2's lattice (a = 4.805, b = 8.267, c = 8.541 Å), and is 6.9 Å thick, with its lowest 42% of atoms held and Si outermost. In rev-vdW-DF2 it had the lowest surface energy of 26 endings of 9 low-index faces that aren't polar, each in its smallest cell, at chemical potentials midway between those of the film's equilibria with its two neighbouring solids. In rev-vdW-DF2's tests of this slab with Cl, CO and an adatom, a finer k-mesh than the energies' moved an energy of adsorption by up to 0.01 eV (1.1%), a wider cell (where the site was the same) by 0.006 eV (0.5%), and more held layers by 0.04 eV (3.5%), where the percentages are of those energies' mean size. The film is taken to be this form of the crystal, though it may grow in another, or be amorphous.", "method": "Plane-wave PAW DFT in our DFT code. rev-vdW-DF2 made the structures and vibrations, from starts that learned potentials proposed, and r²SCAN+rVV10, optB88-vdW and RPBE are single points on those structures. optB88-vdW is close kin to rev-vdW-DF2, so their agreement shows little, and RPBE has no dispersion, so it binds large fragments too weakly. A star marks what is adsorbed. Each fragment is alone in its cell on a clean face, where a film that grows is crowded and rough. Energies are electronic, with no zero-point energy unless they say so. The slab is Ti24Si48, with its lowest 30 atoms held, in a cell of 1.36 nm² by 22.5 Å, with a dipole correction. Its k-mesh is 2×2 shifted for structures and 3×3 for energies, which are extrapolated from a Gaussian smearing of 0.2 eV. Each energy had a search for lower electronic states. rev-vdW-DF2's also tested for a magnet, and the other methods have spin only where it found one. Wavenumbers are with the slab held still, so by the reduced mass the stretch of a bond to one of its atoms is too low, by up to about half where that atom is much the lighter. Reactants and products are each at their lowest found, and apart, from runs that aren't among those timed here. Atoms count as bonded within 1.22 times the sum of their covalent radii plus 0.1 Å, and hollows of different stacking aren't told apart.", "search": "The learned potential PET-MAD began 18 scans and 40 guesses with the bonds half made, and refined the lowest, which it also tried at 24 other places. Another learned potential climbed from 32 copies of the lowest tops. DFT tried 3 of the lowest paths, and a lower one may exist. Moves between sites and conformers are taken to be faster than the step. One calculator jumped between all these structures, which is the likely cause of any warning on its trajectory's energy.", "known_errors": ["Against 15 barriers of small molecules on Ru, Rh, Ir and NiAl, derived from measurements (three are those of functionals that match molecular beams, one of them RPBE), the mean absolute error was 0.41 eV (46% of the mean size) in rev-vdW-DF2, 0.50 (55%) in r²SCAN+rVV10, 0.35 (39%) in optB88-vdW and 0.16 (18%) in RPBE. On average rev-vdW-DF2 put the 7 from the gas 0.56 eV (77%) too low, the 5 splittings on the surface 0.29 eV (31%) too low and the 3 recombinations 0.28 eV (22%) too high. In rev-vdW-DF2, 29 differences between them of over 0.2 eV (0.87 on average) were 58% off, and 86% had the right sign. So rev-vdW-DF2 missed our pass mark (0.2 eV and 25%, with differences under 50% off and 85% right in sign). RPBE met it. Trends between faces are barely tested. No measured case had a halogen, a precursor or a large ligand, or was on Mo or a silicide.", "A random 162 steps were searched again on PET-MAD alone, about three times as hard and from another seed. In rev-vdW-DF2 its top was over 0.1 eV lower (about 14% of a typical barrier) in 24, and that much higher in 11. Only 10 of the lower ones were converged saddles that lead to the products, and those were at most 0.5 eV lower.", "As a test of the program alone, VASP made r²SCAN+rVV10 single points on the same structures for 1099 steps of smaller fragments without spin. Its barriers differed from our DFT code's by a mean 0.004 eV (0.6% of their mean size), and by at most 0.03."], "outcome": "The top is a saddle that was converged on DFT's forces, with a negative curvature along its mode. DFT relaxations from its two sides gave the structures before and after it. Those could stop at 0.05 eV/Å, so either may be a shelf and no true minimum.", "top_above_the_reactants_eV": {"rev-vdW-DF2": 0.34, "r²SCAN+rVV10": 0.43, "optB88-vdW": 0.4, "RPBE": 0.55, "range": "0.21 eV, 49% of their mean size (0.09 eV without RPBE)"}, "reaction_energy_eV": {"rev-vdW-DF2": -0.06, "r²SCAN+rVV10": 0.0, "optB88-vdW": 0.04, "RPBE": 0.05, "range": "0.11 eV, of values near zero (0.10 eV without RPBE)", "signs": "differ"}, "rates": {"about": "By transition-state theory, at kT/h over the highest in free energy of the top and the two sides, with no tunnelling, diffusion or count of equivalent paths. Where two fragments meet, a constant is per site, and is to be multiplied by both coverages. The adsorbate's atoms vibrate harmonically on a rigid slab, with imaginary modes and those under 50 cm⁻¹ raised to that, which understates the entropy of what is loosely bound.", "°C": [200, 300, 400], "forward": {"rev-vdW-DF2_zero_point_change_to_the_top_eV": -0.01, "rev-vdW-DF2_prefactor_over_the_top_at_300_°C_per_s": "1.9e+12", "log10_rate_constant_per_s": {"rev-vdW-DF2": [8.8, 9.4, 9.9], "r²SCAN+rVV10": [7.8, 8.6, 9.2], "optB88-vdW": [8.1, 8.9, 9.4], "RPBE": [6.5, 7.6, 8.3], "range": [2.3, 1.8, 1.6], "range_without_RPBE": [1.0, 0.8, 0.7]}}, "backward": {"rev-vdW-DF2_zero_point_change_to_the_top_eV": -0.01, "rev-vdW-DF2_prefactor_over_the_top_at_300_°C_per_s": "3.2e+12", "log10_rate_constant_per_s": {"rev-vdW-DF2": [8.4, 9.1, 9.6], "r²SCAN+rVV10": [8.1, 8.8, 9.4], "optB88-vdW": [8.8, 9.4, 9.9], "RPBE": [7.3, 8.2, 8.9], "range": [1.5, 1.2, 1.0], "range_without_RPBE": [0.7, 0.6, 0.5]}}}, "in_rev-vdW-DF2": {"apart": {"SiFI*": "Si to 2 Si and 1 Ti", "SiF*": "Si to 3 Si and 2 Ti", "I*": "I to 1 Si and 1 Ti"}, "along_the_path": {"before": {"eV_against_the_top_on_the_structures_mesh": 0.0, "parting_Si2–I3_Å": 2.72, "bonded": "Si to 2 Si and 1 Ti; I to 1 Ti"}, "top": {"eV_against_the_top_on_the_structures_mesh": 0.0, "parting_Si2–I3_Å": 2.82, "bonded": "Si to 2 Si and 2 Ti; I to 1 Ti"}, "after": {"eV_against_the_top_on_the_structures_mesh": -0.33, "parting_Si2–I3_Å": 3.78, "bonded": "Si to 2 Si and 3 Ti; I to 1 Si and 1 Ti"}}, "at_the_top": {"bonds_to_the_slab_Å": {"Si2–Si(s)": [2.43, 2.71], "Si2–Ti(s)": [2.5, 3.06], "I3–Ti(s)": [2.98]}, "own_bonds_Å": {"F1–Si2": 1.63, "Si2–I3": 2.82}, "bader_charge_e": -0.45, "bader_charges_e": {"F1": -0.87, "Si2": 0.83, "I3": -0.41}, "work_function_eV": {"clean": 4.68, "with_it": 4.88}, "d_band_centre_of_the_bonded_atoms_when_clean_eV": 1.1, "largest_move_of_a_slab_atom_Å": 0.73, "wavenumbers_cm-1": "37 48 71 101 118 172 183 248 793", "structure_Å": "F1 0.00 0.00 2.04; Si2 -0.78 -0.27 0.64; I3 -2.69 -1.85 1.97; Ti(s) -0.44 -0.84 -1.77; Ti(s) -0.58 2.30 -1.02; Si(s) 1.35 0.78 -0.68; Si(s) -2.60 1.26 0.15; Ti(s) -3.46 -1.53 -0.89"}}, "doubts": ["Some of these results are doubtful; see the notes after them."], "notes_on_the_results": {"doubts": ["On a rigid slab the saddle has no imaginary mode, so its lowest one is left out of the rates."]}, "run_times": ["a search for a fragment's poses with the learned potential PET-MAD (75 atoms): 317 s on 16 vCPUs (Intel Xeon).", "a search for a step's saddles with the learned potential PET-MAD (75 atoms): 508 s on 16 vCPUs (Intel Xeon).", "rev-vdW-DF2 search for a saddle and its ends in our DFT code, with the learned potential PET-MAD choosing the steps, 2 runs (75 atoms): 256 to 689 s each on 16 vCPUs (AMD EPYC).", "rev-vdW-DF2 relaxation of a slab in our DFT code (72 atoms): 25 s on 16 vCPUs (AMD EPYC).", "rev-vdW-DF2 single point on a slab in our DFT code, with a search for lower electronic states, 3 runs (72 to 75 atoms): 15 to 295 s each on 16 vCPUs (AMD EPYC, Intel Xeon).", "r²SCAN+rVV10 single point on a slab in our DFT code, with a search for lower electronic states, 2 runs (72 to 75 atoms): 68 to 108 s each on 16 vCPUs (AMD EPYC).", "optB88-vdW single point on a slab in our DFT code, with a search for lower electronic states, 2 runs (72 to 75 atoms): 23 to 55 s each on 16 vCPUs (AMD EPYC, Intel Xeon).", "RPBE single point on a slab in our DFT code, with a search for lower electronic states, 2 runs (72 to 75 atoms): 31 to 62 s each on 16 vCPUs (AMD EPYC, Intel Xeon).", "searches for saddles and their ends with a learned potential, and not DFT (75 atoms): 19 s on one shared H100.", "rev-vdW-DF2 force constants of an adsorbate by finite differences in our DFT code (75 atoms): 469 s on 16 vCPUs (Intel Xeon)."]}